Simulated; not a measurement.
{"formula": "La8RuIrPd2", "space_group": "P2/m", "property": "plasma frequency and Fermi velocity", "method": {"name": "r²SCAN", "program": "The DFT code and BoltzTraP2 26.3.1", "known_error": "In our tests on 28 metals, its plasma frequencies missed the measured ones by 13% in the median and were mostly too high, most of all in the magnets Fe and FeSn, at 1.7 and 2.6 times the measured."}, "notes": ["BoltzTraP2 interpolated the bands from 1161 irreducible k-points. The sums over the Fermi surface are at 300 K, without spin–orbit coupling. The plasma frequency is Drude's, unscreened. All electrons are taken to have one mean free path λ, which isn't calculated. Correlations that make electrons heavier are left out."], "values": {"plasma_frequency_eV": 2.4, "rms_fermi_velocity_1e5_m_per_s": 2.94, "resistivity_times_mean_free_path_1e-16_ohm_m2": 26.8, "lowest_plasma_frequency_eV": 2.1, "highest_plasma_frequency_eV": 2.87, "resistivity_times_mean_free_path_along_best_axis_1e-16_ohm_m2": 18.8, "resistivity_times_mean_free_path_along_worst_axis_1e-16_ohm_m2": 35.1}, "structure": {"cell": {"a": 6.255, "b": 8.85, "c": 7.065, "beta": 95.27}, "sites": [["La", "2m", 0.3938, 0, 0.2404], ["La", "2n", 0.3951, 0.5, 0.2419], ["La", "4o", 0.1126, 0.2461, 0.7715], ["Ru", "1a", 0, 0, 0], ["Ir", "1b", 0, 0.5, 0], ["Pd", "2l", 0.5, 0.2504, 0.5]], "relaxed_in": "r²SCAN", "starting_structure": "a calculated one from the Alexandria database"}, "ground_state": {"method": "r²SCAN", "program": "dft", "energy_above_hull_meV_per_atom": 65, "magnetic_order": "none"}, "notes_on_the_results": {"notes": ["The plasma frequency is 2.87 eV at 23° from the normal to the bc plane, 2.17 at 16° from [10−1] and 2.10 along b, with a root mean square of 2.40. On their own k-mesh, these sums have 0.83 states per eV and atom at the Fermi level.", "The resistivity times λ is 18.8 × 10⁻¹⁶ Ω m² at 23° from the normal to the bc plane, 33.1 at 16° from [10−1] and 35.1 along b, with a harmonic mean of 26.8."]}, "run_times": {"this_property": ["r²SCAN single point with band energies, 8 runs (12 atoms, 120 k-points): from 29 s (bands at 580 k-points) to 83 s (bands at 320 k-points) on 16 vCPUs, summing to 6.5 min.", "BoltzTraP2, band interpolation and Boltzmann transport, 4 runs (12 atoms): from 2 s (8 bands, 424 irreducible k-points) to 9 s (8 bands, 1,161 irreducible k-points) on 4 vCPUs (AMD EPYC), summing to 17 s.", "Together these used 1.7 vCPU-hours."]}}